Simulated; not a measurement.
{"formula": "Ta2Cr", "space_group": "I4/mmm", "property": "magnetic moments under pressure", "method": {"name": "r²SCAN, from cells of slightly less and more volume with the shape and atoms relaxed, at 0 K", "program": "dft", "known_error": "In our tests of r²SCAN on three strongly magnetic metals, the net moment's fall with pressure was within 12% of the measured one in two of them, but three times too small in YFe₂, and in 29 crystals whose d ln m/d ln V was 1 or more, another meta-GGA found no magnetic order in half, and typically differed by a factor of two in the rest."}, "notes": ["The values leave out spin–orbit coupling.", "The remaining notes are on the crystal's structure and ground state.", "r²SCAN puts the magnetic metals Cr, Fe and Co too low in energy beside many of their compounds, so one that has been made can seem unstable, most of all where that element is among its competing phases.", "r²SCAN can give a metal moments that are too large, or that the real one lacks, and can choose the wrong order."], "structure": {"cell": {"a": 3.128, "c": 9.73}, "sites": [["Ta", "4e", 0, 0, 0.3451], ["Cr", "2a", 0, 0, 0]], "relaxed_in": "r²SCAN", "starting_structure": "a calculated one from the Alexandria database"}, "values": {"log_moment_slope_with_log_volume": 6.15, "hydrostatic_bulk_modulus_GPa": 210}, "ground_state": {"method": "r²SCAN", "program": "dft", "energy_above_hull_meV_per_atom": 67, "magnetic_order": "ferromagnetic"}, "notes_on_the_results": {"notes": ["With 2% less and more volume (steps of 0.02 in ln V), and the shape and atoms relaxed, in the same magnetic order, the pressure changes by +4.36 and −4.03 GPa, which is a bulk modulus of 210 GPa. Each 1% of volume changes a by 0.33% and c by 0.34%.", "The integral of the spin density's size, which is 0.28 μB per atom, changes by −11.85% when squeezed and by +12.75% when stretched, so d ln m/d ln V is 6.15. The net moment changes by −0.041 and +0.042 μB per formula unit."]}, "run_times": {"this_property": ["r²SCAN relaxation in a fixed cell, 5 runs (3 atoms, 4,608 k-points, spin-polarised): from 11 s to 22 s (both of those: 3 steps) on 16 vCPUs, summing to 81 s."]}}